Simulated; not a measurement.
{"material": "amorphous N₅₅Si₄₅ at 3.076 g/cm³", "nominal_atomic_percent": {"N": 55.0, "Si": 45.0}, "how_its_cells_were_made": "Learned potentials (NEPs) cooled 6 melts of about 100 atoms (starting temperature 4700 to 5300 K) at 8.7 to 37 K/ps, at the stated density. Of several coolings of each, the amorphous one of lowest energy was annealed by the learned potential PET-MAD. The amorphous ones were 6 from NEP89. VASP, in r²SCAN+rVV10 without spin, then relaxed each glass's atoms at 0 K. Springs hindered gas molecules from forming while it was hot. The density is an input. So fast a quench leaves far more dangling bonds than a real film has, and the composition may really crystallise or unmix.", "cell": "Number 5 of 6. One cell's values scatter about the glass's.", "atoms_in_the_cell": {"N": 54, "Si": 44}, "structure": {"method": "A learned potential's quench, last relaxed in r²SCAN+rVV10 by our DFT code.", "cubic_cell_side_angstrom": 10.245, "positions_angstrom": {"N": [[7.67, 8.39, 6.74], [2.59, 0.65, 2.15], [6.31, 9.8, 9.48], [6.91, 1.98, 0.87], [7.28, 7.44, 2.32], [5.29, 7.3, 0.03], [5.68, 10.18, 5.69], [8.59, 3.42, 5.11], [2.19, 3.14, 0.82], [3.54, 1.35, 4.51], [6.49, 5.39, 6.19], [3.15, 5.73, 0.01], [8.65, 9.7, 0.92], [8.16, 7.39, 9.69], [9.04, 9.93, 8.66], [3.09, 3.55, 5.93], [9.04, 1.84, 2.75], [1.42, 0.32, 10.0], [1.91, 5.47, 2.31], [3.39, 8.78, 9.12], [0.07, 9.06, 6.47], [0.88, 7.3, 4.47], [9.76, 6.42, 7.41], [4.11, 1.14, 10.06], [0.56, 1.3, 7.46], [5.43, 4.55, 0.77], [4.04, 3.75, 3.19], [2.93, 9.79, 6.54], [1.71, 4.4, 8.25], [1.07, 0.22, 4.68], [0.73, 7.93, 9.29], [2.12, 7.3, 7.05], [1.44, 2.9, 3.64], [4.3, 5.25, 7.94], [0.92, 5.08, 5.62], [9.89, 7.21, 1.57], [0.18, 5.12, 0.09], [5.91, 2.52, 8.91], [4.95, 9.24, 1.52], [4.53, 6.56, 2.49], [9.47, 2.06, 10.07], [3.72, 6.21, 5.19], [9.44, 3.68, 7.72], [7.86, 4.48, 9.83], [8.49, 6.45, 4.99], [9.7, 4.87, 3.12], [6.59, 4.96, 3.53], [4.94, 7.78, 7.01], [9.08, 9.22, 3.63], [3.66, 8.9, 3.96], [8.28, 1.08, 6.42], [2.44, 8.24, 1.39], [5.92, 2.72, 5.18], [6.01, 7.6, 4.61]], "Si": [[4.93, 6.04, 6.59], [9.26, 3.65, 9.46], [0.03, 0.84, 9.09], [4.01, 10.15, 5.22], [7.94, 9.14, 9.69], [5.25, 4.77, 2.46], [6.52, 3.47, 10.22], [4.36, 1.9, 8.24], [1.94, 8.89, 10.06], [5.72, 7.67, 1.63], [5.86, 1.17, 10.01], [8.7, 9.74, 7.02], [6.14, 8.57, 6.05], [1.93, 4.56, 9.96], [1.45, 3.36, 5.39], [4.92, 5.71, 9.61], [3.29, 3.88, 7.68], [0.2, 8.94, 4.61], [6.93, 4.13, 5.07], [8.72, 8.44, 2.12], [0.24, 5.64, 1.84], [9.55, 2.39, 6.5], [9.78, 6.99, 10.1], [6.86, 1.2, 5.33], [8.45, 1.26, 1.21], [3.44, 9.38, 2.3], [7.9, 0.47, 3.41], [2.98, 6.58, 1.46], [7.18, 6.6, 3.86], [2.6, 1.41, 0.56], [0.33, 4.91, 7.36], [1.32, 0.17, 6.42], [4.41, 7.34, 4.11], [4.87, 8.94, 9.98], [3.41, 8.41, 7.48], [4.24, 2.88, 4.76], [7.98, 6.52, 6.8], [2.08, 6.54, 5.53], [0.57, 7.72, 7.59], [2.46, 3.81, 2.44], [9.39, 3.23, 3.6], [10.0, 5.93, 4.52], [7.24, 5.97, 8.98], [2.05, 1.21, 3.66]]}}, "density": {"method": "It's an input.", "g_per_cm3": 3.08}, "pressure": {"method": "The static pressure at that density, in r²SCAN+rVV10 by our DFT code.", "known_error": "It was within 1.5 GPa of VASP's in 19 films. It depends on the quench, and isn't a prediction of a deposited film's stress.", "gpa": -2.9}, "thermal_conductivity": {"method": "Calculated by the harmonic theory of Allen and Feldman, in r²SCAN+rVV10 without spin, by our plane-wave PAW DFT code. That relaxed the cell's atoms again at its volume, to 0.003 eV/Å, and found its force constants by perturbation theory, at 500 eV and the k-point (¼, ¼, ¼). They were interpolated to 4×4×4 wavevectors, with the long-ranged forces of the Born charges. A mode's diffusivity sums its couplings to the others by the heat flux, and we gave that sum's delta function a Gaussian's standard deviation of 1.8 meV, which is four spacings of the lower half of the modes. The modes have Bose–Einstein statistics, and the structure is frozen at every temperature. Anharmonicity, the long free paths of sound waves, any electrons' heat and a film's interfaces are left out.", "known_error": "It failed its check, and can read far too low. For 17 films of silicon nitride, silicon and carbon at room temperature, it gave a median 0.7 of the measured value, and 0.4 to 1.0 for eight in ten. It told them apart no better than one constant does. Hydrogenated silicon came out at a third of the measured value, and a bulk diamond-like carbon at under a tenth. Three carbon films read 0.8 to 1.5 at room temperature, and 0.4 to 0.9 at 100 K.", "cautions": ["Some of these results are doubtful; see the notes after them."], "at_300_k_w_per_m_k": 1.45, "along_x_y_and_z_at_300_k_w_per_m_k": [1.46, 1.55, 1.35], "by_temperature_w_per_m_k": {"100 K": 0.511, "150 K": 0.85, "200 K": 1.11, "250 K": 1.31, "300 K": 1.45, "400 K": 1.65, "500 K": 1.76, "600 K": 1.83}, "notes_on_the_results": {"cautions": ["In this cell, halving or doubling the Gaussian changes the value at 100 K by 18%."]}}, "dielectric_response": {"method": "Perturbation theory in r²SCAN+rVV10 by our DFT code, on a shifted 2×2×2 mesh, with the ions' part from the harmonic modes at Γ. One soft mode can dominate that part in a cell.", "known_error": "These weren't checked against measurements, and defect levels in a quenched cell's gap can inflate them. In 16 cells the electronic constant was a median 7% above that of a method in VASP, and the static one 11%.", "electronic_dielectric_constant": 4.88, "static_dielectric_constant": 11.0, "mean_born_charges_e": {"N": -2.61, "Si": 3.2}}, "run_times": ["r²SCAN+rVV10 relaxation, perturbation theory with a field and Allen–Feldman sums in our DFT code (98 atoms): 613 s on 16 vCPUs (AMD EPYC)."]}